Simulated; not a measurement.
{"material": "amorphous SiO₂/largely crystalline HfO₂ with an oxide layer of 75% Nb and 25% Ge", "family": "dipole layers between amorphous silica and largely crystalline hafnia", "design": {"dopant": "Ge", "codopant": "Nb", "share": 75}, "added_cations_1e14_per_cm2": {"Ge": 1.81, "Nb": 5.44}, "method": "Learned potentials made this structure. NEP89 quenched the two films, and PET-MAD relaxed them, and then, with every mass set to 25 u, melted the middle of the stack at 5000 K, held it at 3200 K for 4.5 ps, cooled it to 1400 K in 9 ps and then to 100 K, and relaxed it. r²SCAN at 500 eV (PAW, Γ point, dipole correction) then relaxed it for up to 12 steps, towards 0.12 eV/Å. Atoms tagged 0 stayed where the potentials put them, and those tagged 2 moved as one body. The undoped stacks' and crystalline oxides' values were calculated beforehand in the DFT code, with the same PAW files. A threshold shift is the vacuum step of a blank, which is the same stack with a layer of HfO₂, less this stack's.", "check_against_measurements": "This method missed its check: for six elements, differences between mean shifts were 0.32 V off, where 0.25 was allowed and predicting no change gives 0.44. That supports a large change's direction, and not its size. The other quantities are unchecked. No measured shift was compared for Ge. No measured shift was compared for Nb.", "limits": "There is no silicon channel, gate metal or fixed charge, and the layer was put at the interface by hand. The potentials have no explicit long-range electrostatics. PET-MAD's energies favour large dipoles more than r²SCAN's do, so it probably exaggerates differences between layers. The slab's free faces can set its gap. The melt's height is fixed by an assumed volume for each oxide, which the added thickness mostly repeats.", "note": "This is one small glass. Its step scatters from glass to glass by 0.6 to 1.2 V, depending on the layer, so only the mean of many is a prediction. A state's shares are as the DFT code divides it among the atoms, and another division would give other shares.", "zero_of_the_shifts": "The blank only adds HfO₂ to HfO₂, which should shift nothing, yet its vacuum step lies 0.26 ± 0.05 V from that of the stack with no layer, for an unknown cause. So the zero of these shifts is unsure by about that much, and those from the blank were mostly more negative than the measured ones. This layer's mean shift is negative from the blank and positive from the stack with no layer, so the calculation doesn't show which way it moves a threshold.", "threshold_shift_of_all_cells_V": {"mean": -0.16, "standard_error": 0.061, "cells": 126, "mean_from_the_stack_with_no_layer": 0.1}, "r2SCAN": {"vacuum_step_hafnia_less_silica_eV": -1.012, "slab_gap_eV": 3.358, "highest_filled_state_shares": {"Si": 0.0, "O": 0.96, "Hf": 0.04, "Ge": 0.0, "Nb": 0.0}, "lowest_empty_state_shares": {"Si": 0.0, "O": 0.33, "Hf": 0.07, "Ge": 0.0, "Nb": 0.6}, "threshold_shift_V": -0.84, "largest_force_left_eV_per_angstrom": 0.09, "dopants": {"Ge": {"effective_coordination_number": 3.99, "oxygen_bond_angstrom": 1.744, "share_of_its_oxygens_on_Si": 0.38, "share_of_its_oxygens_on_Hf": 0.38}, "Nb": {"effective_coordination_number": 4.45, "oxygen_bond_angstrom": 1.912, "share_of_its_oxygens_on_Si": 0.12, "share_of_its_oxygens_on_Hf": 0.71}}, "Si_O_Si_bridges": 44, "oxygens_on_one_Si": 8, "O_O_bonds": 0}, "structure_from_the_learned_potentials": {"cell_angstrom": [10.5, 10.5, 30.0], "elements": "Si Si Si O O O O O Si O O O O O O O O O Si O Si O O O Si O O O O O Si O Si O O Si Si O Si Si Si O O O Si O O O Si O O Si O Si Si O O O O O O O O Si O O O Si Si O Si Si Hf O O Hf Hf O Hf O O O O O O Hf O Hf O Hf Hf O O Hf Hf O O O O Hf O O Hf O O O O Hf Hf Hf O Hf O O O O O Hf O O O O O Hf O Hf Hf O Hf O O O Hf O Hf O O O O O Hf O O O O Ge O O Nb O Nb O O O O Nb O Nb O O O O O O O O Nb Nb Ge O O", "tags": "101000110010010110110100101010110101100011110110011011010001100101011000122122212221121222221212122211121121112211112121112121221111222221211121111111111111111111111111111", "positions_angstrom": [[5.834, 7.489, 13.159], [5.356, 6.507, 6.043], [5.521, 1.578, 9.367], [4.18, 5.397, 5.882], [1.628, 4.806, 5.811], [1.114, 8.47, 7.977], [4.784, 2.518, 10.442], [4.609, 3.853, 12.661], [8.049, 5.33, 6.255], [6.78, 2.412, 8.708], [0.954, 3.424, 9.876], [6.089, 2.103, 6.191], [2.906, 4.525, 8.107], [3.314, 1.573, 12.474], [0.042, 10.028, 6.179], [7.467, 9.338, 13.98], [4.626, 6.462, 12.858], [6.75, 5.894, 5.45], [2.86, 5.609, 9.328], [7.255, 6.78, 12.829], [1.043, 8.726, 6.385], [5.665, 8.094, 9.85], [2.514, 9.02, 5.826], [9.442, 9.755, 8.511], [0.481, 1.886, 9.663], [4.476, 9.098, 7.729], [5.443, 8.821, 12.285], [7.927, 3.803, 6.764], [1.633, 10.112, 12.689], [8.487, 1.21, 6.96], [0.286, 4.779, 10.409], [9.557, 1.827, 10.481], [0.017, 8.71, 9.135], [0.034, 5.132, 11.97], [3.513, 2.834, 6.17], [1.826, 1.107, 12.094], [8.408, 9.699, 12.716], [0.571, 7.324, 5.725], [4.574, 1.642, 6.543], [4.758, 7.742, 8.563], [4.643, 2.365, 12.035], [8.68, 0.779, 12.88], [5.794, 0.176, 10.146], [6.774, 4.487, 14.296], [0.358, 5.767, 6.164], [1.638, 1.078, 10.469], [0.7, 9.108, 10.516], [5.62, 6.753, 7.626], [9.351, 6.058, 8.69], [1.399, 5.874, 9.982], [9.277, 4.895, 9.793], [4.083, 9.208, 6.149], [3.782, 5.245, 10.616], [1.059, 5.992, 12.93], [9.804, 0.37, 7.383], [9.6, 7.424, 9.472], [4.896, 7.964, 5.424], [0.142, 5.61, 7.785], [4.504, 1.344, 8.147], [5.99, 1.725, 12.664], [2.416, 5.142, 12.98], [0.369, 1.413, 8.087], [4.37, 0.25, 5.725], [3.859, 5.212, 12.243], [9.456, 5.36, 5.428], [1.47, 7.473, 12.436], [3.315, 7.041, 8.73], [0.764, 8.881, 12.114], [6.146, 9.27, 10.874], [8.207, 6.273, 7.576], [3.06, 4.377, 6.483], [7.349, 2.369, 7.172], [1.075, 7.098, 19.801], [9.879, 5.229, 24.52], [6.382, 8.036, 24.575], [4.504, 1.145, 16.879], [1.133, 9.187, 24.144], [9.881, 10.479, 24.521], [8.13, 3.937, 24.149], [5.229, 2.626, 18.225], [1.131, 7.717, 22.754], [1.129, 5.193, 22.562], [2.88, 5.23, 24.515], [8.044, 3.162, 17.894], [8.118, 2.04, 15.3], [2.881, 1.354, 23.045], [9.076, 4.664, 15.783], [8.133, 9.186, 24.148], [6.378, 2.787, 24.576], [6.38, 1.35, 23.051], [1.13, 3.937, 24.143], [8.128, 2.466, 22.762], [6.405, 1.312, 20.831], [2.882, 6.603, 23.045], [6.737, 7.487, 19.048], [4.639, 10.443, 22.563], [6.347, 6.529, 20.904], [2.882, 8.04, 24.571], [4.636, 5.194, 22.564], [4.631, 3.937, 24.146], [6.231, 10.433, 16.347], [0.652, 8.934, 20.284], [1.097, 0.333, 20.161], [8.132, 7.716, 22.759], [5.753, 8.1, 17.303], [6.314, 4.086, 20.135], [8.13, 5.19, 22.565], [10.246, 6.429, 16.235], [8.039, 0.218, 20.466], [8.344, 5.008, 20.529], [4.633, 7.718, 22.757], [9.879, 1.351, 23.048], [4.166, 0.461, 18.746], [9.905, 1.009, 20.986], [9.837, 6.416, 20.861], [9.755, 3.7, 20.679], [8.13, 10.441, 22.566], [6.388, 4.23, 18.096], [6.38, 5.227, 24.522], [3.488, 3.668, 20.373], [9.008, 9.919, 16.003], [7.823, 5.806, 18.707], [1.129, 10.442, 22.561], [8.42, 5.552, 13.888], [9.884, 8.039, 24.572], [4.577, 1.856, 20.051], [4.634, 9.187, 24.146], [1.129, 2.466, 22.754], [1.232, 3.781, 20.679], [10.369, 7.362, 18.106], [1.195, 2.338, 19.253], [1.105, 10.117, 17.991], [6.382, 6.601, 23.049], [4.631, 2.468, 22.756], [9.88, 6.602, 23.047], [6.381, 10.477, 24.524], [2.882, 10.48, 24.514], [8.579, 3.479, 12.912], [2.879, 2.789, 24.569], [1.299, 4.945, 19.115], [4.554, 5.386, 20.477], [2.791, 1.164, 20.951], [9.881, 2.789, 24.573], [3.143, 7.095, 16.095], [0.711, 8.338, 16.005], [8.965, 3.045, 16.437], [5.061, 6.071, 18.606], [8.449, 7.021, 15.37], [6.712, 2.657, 14.199], [5.722, 7.684, 14.825], [1.445, 3.422, 17.555], [0.7, 2.115, 12.726], [7.715, 9.361, 11.278], [3.378, 10.087, 16.211], [5.338, 2.285, 15.334], [7.24, 9.008, 15.88], [8.069, 8.386, 17.676], [9.781, 9.353, 17.576], [9.094, 0.129, 18.728], [9.79, 8.857, 12.766], [5.482, 4.986, 16.39], [7.218, 9.022, 20.156], [1.133, 4.986, 16.573], [2.585, 7.928, 18.557], [0.057, 2.426, 16.747], [2.907, 2.587, 16.903], [2.276, 8.813, 16.978], [4.882, 6.712, 16.382], [9.495, 2.168, 12.237], [0.081, 6.088, 14.195], [2.832, 6.429, 20.89]]}, "structure_after_r2SCAN": {"cell_angstrom": [10.5, 10.5, 30.0], "elements": "Si Si Si O O O O O Si O O O O O O O O O Si O Si O O O Si O O O O O Si O Si O O Si Si O Si Si Si O O O Si O O O Si O O Si O Si Si O O O O O O O O Si O O O Si Si O Si Si Hf O O Hf Hf O Hf O O O O O O Hf O Hf O Hf Hf O O Hf Hf O O O O Hf O O Hf O O O O Hf Hf Hf O Hf O O O O O Hf O O O O O Hf O Hf Hf O Hf O O O Hf O Hf O O O O O Hf O O O O Ge O O Nb O Nb O O O O Nb O Nb O O O O O O O O Nb Nb Ge O O", "tags": "101000110010010110110100101010110101100011110110011011010001100101011000122122212221121222221212122211121121112211112121112121221111222221211121111111111111111111111111111", "positions_angstrom": [[5.93, 7.385, 13.174], [5.356, 6.507, 6.043], [5.545, 1.535, 9.365], [4.18, 5.397, 5.882], [1.628, 4.806, 5.811], [1.114, 8.47, 7.977], [4.824, 2.453, 10.462], [4.671, 3.796, 12.656], [8.049, 5.33, 6.255], [6.78, 2.412, 8.708], [0.936, 3.393, 9.908], [6.089, 2.103, 6.191], [2.906, 4.525, 8.107], [3.375, 1.507, 12.476], [0.042, 10.028, 6.179], [7.559, 9.147, 13.992], [4.699, 6.387, 12.838], [6.75, 5.894, 5.45], [2.878, 5.601, 9.33], [7.335, 6.639, 12.837], [1.043, 8.726, 6.385], [5.66, 8.069, 9.856], [2.514, 9.02, 5.826], [9.442, 9.755, 8.511], [0.518, 1.845, 9.668], [4.476, 9.098, 7.729], [5.527, 8.733, 12.311], [7.927, 3.803, 6.764], [1.698, 10.046, 12.655], [8.487, 1.21, 6.96], [0.286, 4.762, 10.415], [9.608, 1.705, 10.491], [0.017, 8.71, 9.135], [0.035, 5.13, 11.98], [3.513, 2.834, 6.17], [1.894, 1.044, 12.073], [8.464, 9.565, 12.724], [0.571, 7.324, 5.725], [4.574, 1.642, 6.543], [4.758, 7.742, 8.563], [4.709, 2.3, 12.054], [8.723, 0.649, 12.881], [5.859, 0.13, 10.136], [6.902, 4.347, 14.36], [0.358, 5.767, 6.164], [1.708, 1.054, 10.445], [0.728, 9.09, 10.503], [5.62, 6.753, 7.626], [9.351, 6.058, 8.69], [1.417, 5.839, 9.992], [9.284, 4.894, 9.792], [4.083, 9.208, 6.149], [3.83, 5.209, 10.589], [1.129, 5.943, 12.914], [9.804, 0.37, 7.383], [9.604, 7.422, 9.472], [4.896, 7.964, 5.424], [0.142, 5.61, 7.785], [4.504, 1.344, 8.147], [6.047, 1.644, 12.681], [2.466, 5.064, 12.918], [0.369, 1.413, 8.087], [4.37, 0.25, 5.725], [3.924, 5.15, 12.214], [9.456, 5.36, 5.428], [1.548, 7.414, 12.402], [3.315, 7.041, 8.73], [0.825, 8.816, 12.091], [6.188, 9.216, 10.887], [8.207, 6.273, 7.576], [3.06, 4.377, 6.483], [7.349, 2.369, 7.172], [1.24, 6.904, 19.837], [10.044, 5.005, 24.551], [6.547, 7.812, 24.607], [4.662, 0.934, 16.937], [1.298, 8.963, 24.176], [10.046, 10.255, 24.552], [8.295, 3.713, 24.18], [5.335, 2.448, 18.27], [1.296, 7.494, 22.785], [1.294, 4.969, 22.593], [3.045, 5.006, 24.547], [8.138, 2.988, 17.825], [8.301, 1.866, 15.247], [3.046, 1.13, 23.077], [9.264, 4.468, 15.738], [8.298, 8.962, 24.18], [6.543, 2.563, 24.608], [6.545, 1.126, 23.082], [1.295, 3.714, 24.175], [8.293, 2.242, 22.794], [6.572, 1.094, 20.864], [3.047, 6.38, 23.077], [6.899, 7.279, 19.069], [4.804, 10.219, 22.594], [6.514, 6.313, 20.934], [3.047, 7.816, 24.602], [4.801, 4.97, 22.595], [4.796, 3.713, 24.178], [6.378, 10.217, 16.398], [0.756, 8.729, 20.293], [1.259, 0.123, 20.198], [8.296, 7.492, 22.791], [5.923, 7.866, 17.317], [6.46, 3.877, 20.155], [8.295, 4.966, 22.597], [10.387, 6.226, 16.263], [8.206, 0.008, 20.498], [8.491, 4.801, 20.558], [4.798, 7.494, 22.789], [10.044, 1.127, 23.08], [4.392, 0.236, 18.793], [10.074, 0.798, 21.014], [9.996, 6.197, 20.891], [9.896, 3.489, 20.702], [8.295, 10.217, 22.598], [6.498, 4.037, 18.106], [6.545, 5.004, 24.554], [3.643, 3.466, 20.402], [9.142, 9.702, 16.014], [7.968, 5.6, 18.724], [1.294, 10.219, 22.593], [8.525, 5.414, 13.883], [10.049, 7.815, 24.603], [4.744, 1.652, 20.098], [4.8, 8.963, 24.178], [1.294, 2.242, 22.786], [1.376, 3.582, 20.711], [10.532, 7.161, 18.123], [1.359, 2.13, 19.29], [1.255, 9.928, 18.04], [6.547, 6.377, 23.081], [4.796, 2.244, 22.788], [10.045, 6.378, 23.079], [6.546, 10.253, 24.556], [3.047, 10.256, 24.546], [8.662, 3.359, 12.889], [3.044, 2.566, 24.601], [1.446, 4.742, 19.156], [4.716, 5.177, 20.513], [2.963, 0.945, 20.977], [10.046, 2.565, 24.605], [3.248, 6.898, 16.155], [0.829, 8.184, 16.044], [9.12, 2.861, 16.41], [5.203, 5.872, 18.63], [8.536, 6.818, 15.412], [6.848, 2.518, 14.218], [5.818, 7.512, 14.847], [1.591, 3.198, 17.586], [0.757, 2.024, 12.72], [7.764, 9.26, 11.276], [3.531, 9.875, 16.266], [5.546, 2.1, 15.411], [7.372, 8.786, 15.912], [8.228, 8.183, 17.702], [9.922, 9.163, 17.597], [9.225, -0.053, 18.736], [9.858, 8.744, 12.745], [5.522, 4.766, 16.414], [7.425, 8.799, 20.178], [1.244, 4.771, 16.624], [2.741, 7.75, 18.613], [0.182, 2.214, 16.8], [3.033, 2.33, 16.925], [2.403, 8.625, 17.028], [4.989, 6.504, 16.406], [9.556, 2.026, 12.244], [0.222, 6.016, 14.227], [2.993, 6.225, 20.924]]}, "run_times": ["melt and quench of 2 cells with the learned potential PET-MAD, 64 runs (171 atoms): 3,231 to 6,951 s each on 4 vCPUs (AMD EPYC).", "r²SCAN relaxation, 127 runs (171 atoms): 97 to 907 s each on 16 vCPUs (AMD EPYC, Intel Xeon).", "HSE06 single point, 4 runs (171 atoms): 388 to 1,281 s each on 16 vCPUs (AMD EPYC, Intel Xeon)."]}